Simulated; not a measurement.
{"film": "amorphous InGaZnO₄", "defect": "one H in an oxygen vacancy", "method": "Plane-wave PAW DFT in VASP 6.6.1, with the potentials In_d, Ga_d_GW, Zn, O and H, at 450 eV, in a periodic amorphous cell of about 72 metal atoms, made self-consistent at the one k-point (¼, ¼, ¼). Each run begins with a rough one in PBEsol, which in a charged cell gives a BRMIX warning, as it starts from neutral atoms. Every run is a single point at a structure that r²SCAN relaxed in our DFT code, in a cell that a learned potential had quenched. A defect's structure is a minimum from a search about one site. It needn't be the lowest there, nor its charge the stable one. The cell has one defect for about 100 O, and a uniform background cancels any charge. Its O are matched to the perfect film's by the least movement, which also names any vacant site, and a distance from the defect is from the nearest of that site and its H. r²SCAN and LAK are meta-GGAs, and HSE06 is a screened hybrid. A quadrupole coupling, as NMR sees it, is C_Q = eQV_zz/h, where V_zz is the largest principal value in size of the electric field gradient at the nucleus, with the atoms at rest and no spin. η is that tensor's asymmetry, from 0 to 1, and near 1 the sign of C_Q means little. Q is 2.85783 for ²H, −25.58 for ¹⁷O, 772 for ¹¹⁵In, 107 for ⁷¹Ga and 122 for ⁶⁷Zn, in mb (Pyykkö, Mol. Phys. 116, 1328, 2018), the last good to 8%. The cores are frozen, so their polarisation is left out. The atoms described are any H, any hydroxyl's O, the nearest metal to any H on metal and, where electrons are trapped, the nearby metal or pair of metals whose spheres gain most s electrons in r²SCAN. Beside an H, those must also match the metals that hold the electrons in our DFT code. If that leaves no O or no metal, the most changed one is added, which is that within 4 Å whose 1s level the defect moves most, up or down. In, Ga and Zn count as bonded to O within 2.65, 2.35 and 2.5 Å, and to H within 2.45, 2.2 and 2.25, and H to O within 1.3.", "film's_making": "The film is modelled by 8 cubic, periodic and stoichiometric cells of 168 atoms, with no surface and no hydrogen of their own. A learned potential cooled each from a melt, at 10 K/ps from 1,900 to 700 K, at no pressure. r²SCAN relaxed the cells to zero pressure, though a cube keeps a shear stress of about 1 GPa, and aged them: it put a vacancy (neutral, and +2) or a proton at each O, or a hydride beside each metal atom, relaxed, undid that and relaxed again, and kept any form that was over 0.04 eV lower with no O–O or metal–metal bond. A wider search can still find lower ones. A sputtered or ALD film isn't made so, and its structure may differ.", "known_errors": "Against PySCF's r²SCAN with all electrons in 11 small molecules, the gradients at In, Ga and Zn were on average 10 to 12% too small with the usual potentials, and 2 to 4% with semicore ones, which free the next s and p shells. With either they were about 4% too small at O, and 3% too large at H. In four cells of amorphous InGaZnO₄, semicore potentials raised In's by 10%, Ga's by 9% and Zn's by 4%. No value here is corrected for that. In five defects' cells with the usual potentials, a cutoff of 600 eV or four k-points moved an element's in r²SCAN by under 1% on average. No larger cell was tried, and no second code has repeated a film.", "lab_check": "Against seven measured couplings of Zn, Ga and O in crystalline oxides and hydroxides, r²SCAN's median miss was 20%, which misses our bar of 15%, LAK's 20% and HSE06's 18%. r²SCAN's were 20 to 26% too small at three Ga, 43% at the one Zn, and up to 17% too large at three O. With semicore potentials, which we tried afterwards, its median miss was 18%. We found none at In or H, or in a film.", "series": "Quadrupole couplings: single H atoms in oxygen vacancies in amorphous InGaZnO₄", "cell": {"name": "cell 5, site 96", "atoms_with_no_defect": "In24 Ga24 Zn24 O96", "side_Å": 12.84, "film's_density_g/cm³": 5.84}, "charge": "−1", "hydrogen_is": "H on metal", "metals_about_the_vacant_site_in_the_perfect_film": "InGa2Zn", "atoms_within_4_Å_of_the_defect_or_described_below,_by_their_numbers_in_this_cell,_xyz_in_Å": "the vacant site: 0.08 0.31 -0.12; H 167: 0.00 0.00 0.00; Ga 27: -1.46 -0.40 0.50; O 144: 1.93 1.10 -0.58; Ga 43: 0.37 2.24 -0.94; In 18: 1.57 1.01 1.50; Zn 51: 1.48 -0.57 -1.87; O 104: -0.24 -1.42 -2.16; O 164: -1.22 -1.17 2.13; O 125: -2.18 1.22 1.12; O 157: 0.45 2.91 0.82; O 103: -1.40 2.50 -1.31; O 75: -2.89 -0.81 -0.58; O 111: 1.89 -0.80 2.45; O 162: 0.33 1.43 3.13; Ga 45: -0.68 -3.09 -1.50; O 128: 2.66 -1.97 -1.39; O 106: -0.87 -3.52 0.32; In 7: -1.35 2.69 2.27; O 156: 1.22 2.93 -2.42; In 17: -3.43 1.43 -0.52; In 14: -0.37 -2.99 2.47; O 133: 2.09 0.31 -3.48; Ga 34: -1.31 -0.84 -3.67; Zn 67: -3.38 -1.68 -2.27", "about_this_form": ["A wider search in r²SCAN has since found a lower form at this site and charge.", "Its H is bonded as at charge +1, and metals nearby trap the two further electrons. Except in Ga-rich films with no In, such forms nearly always lie over their site's form at +1 in HSE06, even with the Fermi level at the conduction edge."], "nuclei": [{"nucleus": "²H of atom 167", "is": "an H on metal", "neighbours_(and_how_many_O_each_metal_has)": "Ga at 1.59 Å (3 O), In at 2.39 Å (5 O); nearest O at 2.30 and 2.60 Å", "C_Q_MHz": {"r²SCAN": 0.069, "LAK": 0.072, "HSE06": 0.069}, "η": {"r²SCAN": 0.06, "LAK": 0.06, "HSE06": 0.06}}, {"nucleus": "¹⁷O of atom 144", "is": "the most changed O within 4 Å", "neighbours_(and_how_many_O_each_metal_has)": "Ga at 1.96 Å (4 O), In at 2.12 Å (5 O), Zn at 2.16 Å (4 O), In at 2.23 Å (5 O)", "from_the_defect_Å": 2.07, "in_the_perfect_film": "In at 2.04 Å (4 O), Zn at 2.08 Å (5 O), In at 2.10 Å (6 O)", "moved_from_there_Å": 0.43, "in_the_perfect_film_in_r²SCAN": {"C_Q_MHz": 3.83, "η": 0.42}, "C_Q_MHz": {"r²SCAN": -2.54, "LAK": -2.45, "HSE06": -2.63}, "η": {"r²SCAN": 0.64, "LAK": 0.56, "HSE06": 0.71}}, {"nucleus": "⁷¹Ga of atom 27", "is": "the nearest metal to an H on metal", "neighbours": "O at 1.82, 1.84 and 1.87 Å; H at 1.59 Å; nearest metal In at 2.87 Å", "from_the_defect_Å": 1.59, "in_the_perfect_film": "O at 1.82, 1.85, 1.85 and 1.86 Å; nearest metal Zn at 2.98 Å", "moved_from_there_Å": 0.06, "in_the_perfect_film_in_r²SCAN": {"C_Q_MHz": 10.6, "η": 0.5}, "C_Q_MHz": {"r²SCAN": 16.5, "LAK": 16.6, "HSE06": 17.0}, "η": {"r²SCAN": 0.58, "LAK": 0.58, "HSE06": 0.63}}, {"nucleus": "⁷¹Ga of atom 34", "is": "a metal with a share of the trapped electrons", "neighbours": "O at 1.90, 1.92 and 1.94 Å; nearest metal Zn at 2.59 Å", "from_the_defect_Å": 3.98, "in_the_perfect_film": "O at 1.82, 1.83, 1.84 and 1.98 Å; nearest metal Zn at 2.90 Å", "moved_from_there_Å": 1.33, "s_electrons_gained_in_r²SCAN": 0.1, "in_the_perfect_film_in_r²SCAN": {"C_Q_MHz": 27.0, "η": 0.43}, "C_Q_MHz": {"r²SCAN": 10.5, "LAK": 11.5, "HSE06": 11.7}, "η": {"r²SCAN": 0.34, "LAK": 0.56, "HSE06": 0.45}}, {"nucleus": "⁶⁷Zn of atom 67", "is": "a metal with a share of the trapped electrons", "neighbours": "O at 1.96, 2.00 and 2.18 Å; nearest metal Zn at 2.55 Å", "from_the_defect_Å": 4.4, "in_the_perfect_film": "O at 1.96, 1.98, 1.99 and 2.08 Å; nearest metal Ga at 3.00 Å", "moved_from_there_Å": 1.03, "s_electrons_gained_in_r²SCAN": 0.05, "in_the_perfect_film_in_r²SCAN": {"C_Q_MHz": -18.4, "η": 0.83}, "C_Q_MHz": {"r²SCAN": -19.6, "LAK": -19.5, "HSE06": -19.8}, "η": {"r²SCAN": 0.58, "LAK": 0.65, "HSE06": 0.67}}], "other_atoms_within_4_Å": {"columns": "the atom (and its neighbours), its distance from the defect in Å, C_Q in MHz in the perfect film in r²SCAN, the same here in r²SCAN, LAK and HSE06, and η here in r²SCAN", "rows": ["Ga 43 (4 O) 2.11 -11.7 36.2 36.5 37.2 0.16", "In 18 (5 O and 1 H, was 6 O) 2.31 -231 246 245 259 0.86", "Zn 51 (4 O, was 5 O) 2.42 28.0 20.9 21.3 21.5 0.38", "O 104 (Ga2Zn) 2.60 -5.67 5.67 5.31 5.81 0.61", "O 164 (InGaZn) 2.72 4.67 3.81 3.60 3.95 0.82", "O 125 (In2Ga) 2.73 5.09 4.74 4.38 4.95 0.60", "O 157 (In2GaZn) 2.79 -1.85 2.62 2.50 2.72 0.27", "O 103 (In3Ga) 2.90 2.92 -3.72 -3.61 -3.80 0.54", "O 75 (InGaZn, was Ga2Zn) 3.05 5.91 -4.83 -4.64 -4.98 0.88", "O 111 (In2Ga) 3.19 4.25 4.52 4.22 4.71 0.83", "O 162 (In3Zn) 3.44 2.76 2.92 2.64 3.15 0.27", "Ga 45 (4 O) 3.50 19.2 13.0 13.1 13.8 0.97", "O 128 (In2Zn) 3.59 4.87 4.86 4.38 5.16 0.57", "O 106 (InGaZn2, was GaZn2) 3.64 -4.40 -4.25 -4.00 -4.45 0.75", "In 7 (6 O) 3.66 145 216 214 228 0.93", "O 156 (Ga3) 3.67 5.68 4.99 4.62 5.23 0.44", "In 17 (6 O, was 5 O) 3.70 -75 -268 -267 -281 0.49", "In 14 (5 O) 3.89 -254 -306 -302 -322 0.77", "O 133 (GaZn2, was Ga2Zn2) 3.92 -3.40 3.81 3.52 3.97 0.84"]}, "run_times": ["r²SCAN ground state, with core levels and field gradients, in VASP, 2 runs (168 atoms): 502 to 697 s each on 16 vCPUs (AMD EPYC).", "LAK ground state, with core levels and field gradients, in VASP (168 atoms): 678 s on 16 vCPUs (AMD EPYC).", "HSE06 ground state, with core levels and field gradients, in VASP (168 atoms): 2,947 s on 16 vCPUs (Intel Xeon)."]}